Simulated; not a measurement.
{"formula": "Ti3GeO8", "space_group": "C222", "property": "point defect", "of": {"defect": "Ge on Ti's site", "site": ["Ti", "2a", 0, 0, 0]}, "method": {"name": "HSE06 supercell at one k-point, with the atoms held where r²SCAN left them after a search in PBEsol, and corrected for its size", "program": "VASP 6.6.1, with our DFT code for the band gap and the permittivities, and pydefect 0.10.1 for the correction", "known_error": "This sort of defect wasn't checked systematically, but donors' levels deeper than 0.1 eV were 0.3 eV from measured ones on average, and anion vacancies' 0.5 eV; it binds localised holes less deeply than our study in r²SCAN, by up to 2 eV in the widest gaps."}, "notes": ["An electron that might trap itself beside it wasn't sought. Only the nearest neighbours are listed, so longer bonds may be left out.", "In such a compound of Ti, HSE06's gap may be too wide as well as too narrow, and the levels' depths err with it.", "The remaining notes are on the crystal's structure and ground state.", "The gap in r²SCAN is typically 20 to 30% too narrow, by our tests."], "caution": "Some of these results are doubtful; see the notes after them.", "values": {"host_band_gap_eV": 3.96, "stable_charges": null, "transition_levels": [{"charges": "+3/0", "above_valence_band_eV": null, "below_conduction_band_eV": null}]}, "structure": {"cell": {"a": 5.296, "b": 9.565, "c": 5.297}, "sites": [["Ti", "2a", 0, 0, 0], ["Ti", "4k", 0.25, 0.25, 0.7498], ["Ge", "2c", 0.5, 0, 0.5], ["O", "4g", 0, 0.2047, 0], ["O", "4h", 0, 0.301, 0.5], ["O", "8l", 0.2472, 0.4593, 0.7456]], "relaxed_in": "r²SCAN", "starting_structure": "a calculated one from the Alexandria database"}, "ground_state": {"method": "r²SCAN", "program": "our DFT code", "energy_above_hull_meV_per_atom": 30, "magnetic_order": "none"}, "notes_on_the_results": {"notes": ["Charges from +4 to −2 were calculated, in a supercell of 72 atoms whose images lie 9.6 Å apart. There, at one mean-value k-point, away from Γ, VASP relaxed 23 defect structures with PBEsol, and then, with r²SCAN, the best at each charge that the defect held. A relaxation stops, often at its first step in the second functional, once it is predicted to gain under 4 meV more in the first or 8 meV in the second, and that gain is counted. One that runs out of steps may have up to 50 meV left. The size correction (after Kumagai and Oba) uses a static permittivity of 21 to 34 by axis. Of two sites it is on the one that is lowest at a charge of 0, by 0.01 eV in PBEsol. Its other charges were started only there, and on another site its levels may differ.", "VASP then ran HSE06 on five of the defect's structures and on the perfect cell, with the atoms held. Those are the states that were stable in r²SCAN or might become so, and the hybrid hasn't tested any other charge. The valence-band top is the perfect cell's highest level, moved by r²SCAN's step from its k-point to the true top, and the gap of 4.0 eV is HSE06's by our DFT code.", "The study in r²SCAN has these doubts. The closed shell at a charge of +2 came out unstable beside a stable open one, from whose structure it wasn't started. So a lower form or spin of it may have been missed, and its energy and levels aren't settled. A hole traps itself beside it by 0.68 eV, and in the perfect crystal by 0.54 eV, so the defect hardly binds it, and the energy and levels at a charge of +1 aren't counted. The hybrid ran only on its structures, so a level beside a charge of +2 and +1 isn't settled here either.", "As the Fermi level rises through the gap, the defect's charge seems to go from +3 to 0. (+3/0) isn't settled, and came out 0.68 eV above the valence-band top and 3.28 eV below the conduction-band bottom. It takes more than one electron at once (negative U), and there the charge +2 lies 0.05 eV higher and +1 lies 0.11 eV higher. No negative state was found to be stable in the gap.", "Counting from the valence-band top, the study from r²SCAN's energies, in the same gap, has (+3/+1) at 0.44 eV; (+1/0) at 0.68 eV. That study's energy at a charge of +1 isn't plain r²SCAN's, whose self-interaction tends to spread a carrier. The trapped hole's energy is taken from its orbital, as calculated in the same structure without that carrier. Not all of that study's levels are settled.", "At a charge of 0, it has 6 O at 1.89 Å, where Ti had 6 O at 1.95 Å. At a charge of +3, with one unpaired electron and 85% of the atoms' spin on two O, it has 5 O at 1.75 to 1.92 Å, where Ti had 6 O at 1.95 Å (of which 1 O is now 2.73 Å away), and lies 0.5 Å off the site, and one O atom has moved 1.4 Å off its site, and two O have formed a bond of 1.36 Å.", "At a charge of +3, HSE06 leaves a force of 1.8 eV/Å, net of any in the perfect cell, on an atom, so that state might gain up to some tenths of an eV by relaxing. With self-interaction taken out, the study in r²SCAN traps a hole 0.68 eV from the valence-band top, at a charge of +1. Methods can differ by half an eV or more on such a carrier, even on one structure."]}, "run_times": {"this_property": ["Our DFT code, r²SCAN single point (12 atoms, 72 k-points): 13 s on 4 vCPUs (Intel Xeon Platinum 8259CL).", "Our DFT code, HSE06 single point with band energies (12 atoms, 90 k-points, bands at 4 k-points): 68 s on 16 vCPUs (AMD EPYC).", "Our DFT code, r²SCAN single point with band energies (12 atoms, 162 k-points, bands at 4 k-points): 10 s on 4 vCPUs (AMD EPYC 9R45).", "Our DFT code, r²SCAN DFPT Γ-point phonons, permittivity and Born charges with their ground state (12 atoms, 5×5×5 k-mesh, further k-points of its own for the field's response): 3.0 min on 4 vCPUs (Intel Xeon Platinum 8488C).", "pydefect, finite-size charge corrections, 29 runs: 2 to 5 s each on 4 vCPUs, summing to 76 s.", "Its runs, timed or not, include those on the perfect crystal, and the semilocal search for the defect's structures."]}}